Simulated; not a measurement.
{"formula": "Ca4MgSi2N6", "space_group": "Fddd", "property": "point defect", "of": {"defect": "Mg vacancy"}, "method": {"name": "r²SCAN supercell at one k-point, searched from several starting structures in PBEsol, corrected for its size, and set against HSE06's band edges", "program": "VASP 6.6.1, with our DFT code for the band edges and the permittivity, our DFT code for the search for higher spins, and pydefect 0.10.1 for the correction"}, "notes": ["Charges from +2 to −2 were calculated, in a supercell of 78 atoms whose images lie 9.6 Å apart. There, at one mean-value k-point, away from Γ, VASP relaxed 18 defect structures with PBEsol, and then, with r²SCAN, the best at each charge that the defect held. A relaxation stops, often at its first step in the second functional, once it is predicted to gain under 4 meV more in the first or 8 meV in the second, and that gain is counted. One that runs out of steps may have up to 50 meV left. The size correction (after Kumagai and Oba) uses a static permittivity of 13 to 35 by axis.", "At a charge of 0 or above, the vacancy's holes can bond the anions around it in many ways. So further starting structures brought those anions together, or moved one towards the empty site. The most promising new structures, if any, were also relaxed in r²SCAN, and count where it finds them clearly lower. A still lower one isn't ruled out.", "The remaining notes are on the crystal's structure and ground state.", "The gap in r²SCAN is typically 20 to 30% too narrow, by our tests."], "values": {"host_band_gap_eV": 3.65, "stable_charges": null, "transition_levels": [{"charges": "0/-1", "above_valence_band_eV": null, "below_conduction_band_eV": null}, {"charges": "-1/-2", "above_valence_band_eV": null, "below_conduction_band_eV": null}], "formation_energy_with_fermi_level_at_valence_band_top_eV": {"+2": 3.39, "0": null, "-1": null, "-2": 5.7}, "formation_energy_with_fermi_level_in_mid_gap_eV": 2.05, "growth_for_these_energies": {"favours_the_defect": "most", "chemical_potentials_from_elements_at_0_K_eV": {"Mg": -1.06}, "in_equilibrium_with": ["N₂ gas at 1000 K and 1 bar", "solid CaSiN₂ from our own calculations", "solid Ca₅Si₂N₆ from the Materials Project"]}, "opposite_growth": {"chemical_potentials_from_elements_at_0_K_eV": {"Mg": -0.06}, "in_equilibrium_with": ["solid Ca₅Si₂N₆ from the Materials Project", "solid CaMg₃SiN₄ from the Materials Project", "solid CaMgSi from the Materials Project"], "adds_to_formation_energy_eV": 0.99}, "unpaired_electrons": {"-1": 1, "-2": 0}}, "structure": {"origin_choice": 2, "cell": {"a": 7.559, "b": 9.624, "c": 19.273}, "sites": [["Ca", "16g", 0.125, 0.125, 0.2876], ["Ca", "16g", 0.125, 0.125, 0.4729], ["Mg", "8a", 0.125, 0.125, 0.125], ["Si", "16e", 0.4682, 0.125, 0.125], ["N", "16f", 0.125, 0.4852, 0.125], ["N", "32h", 0.0884, 0.371, 0.4481]], "relaxed_in": "r²SCAN", "starting_structure": "a guess, made by putting other elements into another crystal's structure, and relaxing or resizing it with learned potentials"}, "ground_state": {"method": "r²SCAN", "program": "our DFT code", "energy_above_hull_meV_per_atom": 0, "magnetic_order": "none"}, "notes_on_the_results": {"notes": ["Aligned by the mean electrostatic potential, HSE06's valence-band top lies 0.52 eV below r²SCAN's, and its conduction-band bottom 0.07 eV above r²SCAN's, whose gap is 3.05 eV with the supercell's settings. Unless it is said below, a deep level stays put while those edges move, so its depth changes by that edge's shift.", "The level (0/−1) isn't given: a further hole may well be held like the one before it, but this method can't show how deeply.", "At a charge of −2, its 4 nearest N (at first 2.14 Å away) move about 0.2 Å outwards, and its 2 nearest Si (at first 2.59 Å away) move by under 0.05 Å on average. At a charge of −1, with one unpaired electron and 58% of the atoms' spin on four N, its 4 nearest N (at first 2.14 Å away) move about 0.15 Å outwards, and its 2 nearest Si (at first 2.59 Å away) move about 0.05 Å inwards. At a charge of +2, with two unpaired electrons and 72% of the atoms' spin on two N, one N atom nearby moves 1.1 Å towards the site, and then has 1 N at 1.31 Å, while 3 other N atoms move 0.6 to 1.1 Å towards the site.", "Where a closed shell's last filled and first empty orbitals lay close in energy and were at least partly localised, our DFT code relaxed it in r²SCAN both without spin and as a triplet. For the charge of +2, where they lay 0.23 eV apart, the triplet was then relaxed in VASP too, and there it lies 0.46 eV lower than the closed shell, and so takes its place. No state with opposed spins and no net moment was sought.", "The following capture's numbers are only for information, and aren't settled, since the energy of one of its two charges isn't. At a charge of −1 the defect can capture an electron from the conduction-band bottom, which frees 2.57 eV. The atoms then move, by 0.8 amu^½ Å in mass-weighted distance, and give 0.41 eV to phonons, so the emission peaks at 2.16 eV. Of that relaxation, 0.28 eV is the correction for the cell's size, mostly for the ions' polarisation beyond it. The motion and its forces are only those within the cell. By the forces that set off that motion, the phonons' mean energy is 62 meV. That makes the band 0.37 eV wide at half its height in the cold, and 0.41 eV at 300 K. The classical barrier to capture and the Huang–Rhys factor are too sensitive to the small forces that were left on the initial structure to be given. Any error in HSE06's gap passes into these energies. Stiff modes rule the phonons' mean energy, so a Huang–Rhys factor made from it would be a lower bound. In our tests in GaN, this method's emission peaks were 0.15 to 0.9 eV too low.", "This method gives each carrier all of its band edge's move from r²SCAN to HSE06, or none of it, though a carrier may really take a part. Carriers that several atoms near the defect share are given none, which may leave the calculated state too low at a charge of +2, +1 and −1. Carriers in a wide orbital are given all of it, which raises the calculated state by 1.0 eV at a charge of 0, and may be too much. So the energy at a charge of 0 or −1 turns on that, and isn't settled. That leaves the list of stable charges and the levels (+2/−1) and (−1/−2) unsettled.", "These further numbers aren't settled. By r²SCAN's own states, at +2, +1, 0, −1 and −2, (0/−1) lies 0.38 eV inside the valence band, and (+2/−1) lies 0.41 eV above the valence-band top. A carrier in a wide orbital is counted from its band edge there, and moves with it from r²SCAN to HSE06. The energy of so spread a hole depends on the cell. At its one k-point, the perfect crystal's highest filled level lies 0.05 eV below the valence-band top.", "With the Fermi level at the valence-band top, Si on Mg's site and a distant vacancy of Si together seem to cost less, so there this vacancy may turn into such a pair. Whether a charge more positive than 0 is stable isn't known, since that turns on an energy that this method can't give.", "These numbers aren't settled, and are only for information. The charges that came out stable are +2, −1 and −2. With the Fermi level at the valence-band top, the formation energy came out at 4.06 eV at a charge of +1, 4.59 eV or less at 0 and 4.62 eV at −1. A bound isn't a run's energy, but that of the next charge with a weakly bound carrier added. Counted from the valence-band top, the runs put the level (+2/−1) at 0.41 eV and the level (−1/−2) at 1.08 eV.", "N₂ is taken as no richer than at 1000 K and 1 bar, and all else is at 0 K. With the Fermi level less than 0.80 eV below the conduction-band bottom its energy is below zero, so it would form until it had pushed the Fermi level back.", "Each charge's spin was chosen at a k-point that splits degenerate levels, and in PBEsol unless another came close there or a triplet was run as above, so a higher one may be the true one. Only the nearest neighbours are listed, so longer bonds may be left out. HSE06 often makes so wide a gap too narrow, by a few tenths of an eV or, in the widest, by over 2 eV, so levels may lie further from one edge or both than is given, and one just inside the true gap may be missed. The edges' error also passes into the formation energies of charged states, and of those with a shallow or localised carrier."], "on_the_method": {"known_error": "This sort of defect wasn't checked systematically, but donors' levels deeper than 0.1 eV were 0.4 eV from measured ones on average, and anion vacancies' 0.6 eV; formation energies were 0.5 eV off for Schottky and Frenkel pairs, nearly all in halides, and a like calculation of neutral oxygen vacancies was 0.8 eV off."}}, "run_times": {"this_property": ["Our DFT code, r²SCAN single point (26 atoms, 32 k-points): 11 s on 4 vCPUs (AMD EPYC).", "Our DFT code, HSE06 single point with band energies (26 atoms, 3×3×3 k-mesh, bands at 4 k-points): 97 s on 16 vCPUs (AMD EPYC).", "Our DFT code, r²SCAN single point with band energies (26 atoms, 63 k-points, bands at 4 k-points): 18 s on 4 vCPUs (AMD EPYC).", "Our DFT code, r²SCAN DFPT Γ-point phonons, permittivity and Born charges with their ground state (26 atoms, 32 k-points, further k-points of its own for the field's response): 43 s on 16 vCPUs (AMD EPYC).", "pydefect, finite-size charge corrections, 25 runs: 2 to 9 s each on 4 vCPUs (AMD EPYC), summing to 81 s.", "Our DFT code, r²SCAN relaxation of a supercell's atoms, to compare its spins, 2 runs (77 atoms, 1 k-point): 96 s (3 steps) and 3.6 min (spin-polarised, 4 steps) on 4 vCPUs (Intel Xeon).", "Its runs, timed or not, include those on the perfect crystal, and any on an element, but not those behind its hull of competing phases."]}}